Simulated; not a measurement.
{"material": "amorphous Nb₀.₆Ta₀.₄O₁.₈₂N₀.₄₅ on InAs", "family": "amorphous insulators on silicon, germanium and other cubic channels", "design": {"channel": "InAs", "host": "Nb", "guest": "Ta", "share": 0.4, "nitrogen": 0.2}, "what": "one periodic stack of amorphous Nb₀.₆Ta₀.₄O₁.₈₂N₀.₄₅ and InAs(001), with two interfaces", "formula": "In48Nb27Ta18As40N23O90", "method": "A stack is periodic, with two abrupt interfaces on InAs(001), and has no native oxide, interlayer, hydrogen or fixed charge. Both of the channel's faces end in In. The insulator has just enough extra anions to take the electrons of the faces' cut bonds. The insulator was melted and quenched between the faces by the learned potential PET-MAD, with every mass set to 25 u, under restraints that keep the channel whole, its back bonds free of anions, the anions apart and the film unpolarised. Then r²SCAN relaxed it for up to about eight steps at one k-point, with the channel's inner planes held, and lined up the two sides by the potentials at their atoms. The insulator's edges are medians over 6 cells of the glass alone, which PET-MAD quenched and r²SCAN relaxed. They are from PBE0 with 1/ε∞ of exact exchange, in one snapshot of PET-MAD's zero-point and 300 K vibrations. The channel's edges are HSE06's at r²SCAN's lattice, with the valence edge raised as spin–orbit coupling raises r²SCAN's. The code is our DFT code, but for the channel's lattice and spin–orbit shift and the glass's ε∞, which are VASP's.", "check_against_measurements": {"summary": "This method failed its check, against internal photoemission from one group on 12 channels and photoemission from seven groups on silicon. Between channels, a change in the insulator's conduction edge over the channel's valence edge was 0.68 eV off (root mean square), where 0.5 was allowed and predicting no change gives 0.70. A change of insulator was 0.69 eV off for electrons, against 0.64, and 0.87 for holes, against 0.92. Without silica, both were about twice as far off as predicting no change. Against internal photoemission, the conduction edges of insulators other than silica lay 0.5 eV too low on silicon, on average, and 0.5 eV too high on germanium. Barriers for holes were 0.7 eV too high on average, and Al₂O₃'s and HfO₂'s on silicon 0.9 to 2.3 eV too high. Nine of the alloy channels weren't compared, SiGe among them. The channel's gap, which the barrier for electrons subtracts, is unchecked, as are the density, the permittivity and the bonds.", "properties": {}}, "caveats": ["The potential feels no long-range field, and it sets where the ions near the interface end up, and so the interface's dipole. Melting eight pairs again in r²SCAN moved their mean barriers by up to 0.7 eV, and the standard errors leave that out.", "A stack has a gap if r²SCAN gives it over 0.3 eV at its one k-point. The others are averaged in, and the mean is unsound if they are the majority.", "By our own rule, a cell is partly crystallised if its cations' strongest Bragg peak is over half a perfect crystal's. Glassy ones have 0.15 to 0.4 of it, and some lie between.", "The hybrid's gaps of these glasses can miss those of real films by about 2 eV either way. Silica's is 9.9 eV against a measured 8.9 (Afanas'ev and Stesmans, 2000)."], "this_stack": {"electron_barrier_ev": 1.921, "hole_barrier_ev": 1.913, "r2scan_gap_at_one_k_point_ev": 1.121}, "mean_of_all_stacks": {"electron_barrier_ev": 1.779, "hole_barrier_ev": 2.054, "percent_with_a_gap": 90.0}, "partly_crystallised": false, "strongest_bragg_peak_of_the_cations": 0.224, "mean_atom_of_the_channel_faces": {"bonds_to_insulator_anions": 2.312, "bonds_to_insulator_cations": 0.125, "bonds_along_the_face": 0.0, "share_with_under_four_bonds": 0.0}, "largest_force_left_ev_angstrom": 0.132, "quench_ps": 14.1, "structure_from_learned_potential": {"lattice_angstrom": [[12.219, 0.0, 0.0], [0.0, 12.219, 0.0], [0.0, 0.0, 34.183]], "sites_fractional": [["In", 0.0163, 0.0132, 0.4381], ["In", 0.2595, 0.2386, 0.4379], ["In", 0.0169, 0.4894, 0.4522], ["In", 0.2861, 0.7775, 0.4457], ["In", 0.499, 0.9986, 0.4365], ["In", 0.6984, 0.2191, 0.4536], ["In", 0.4842, 0.4824, 0.4593], ["In", 0.7142, 0.683, 0.4417], ["As", 0.1268, 0.3731, 0.4021], ["As", 0.378, 0.1218, 0.3913], ["As", 0.1331, 0.8708, 0.4004], ["As", 0.3767, 0.6174, 0.4061], ["As", 0.6176, 0.3743, 0.4062], ["As", 0.8594, 0.1284, 0.4061], ["As", 0.6362, 0.8648, 0.4034], ["As", 0.8844, 0.6086, 0.4035], ["In", 0.9909, 0.2471, 0.3587], ["In", 0.2456, 0.9942, 0.3538], ["In", 0.9986, 0.7479, 0.358], ["In", 0.2524, 0.5078, 0.3578], ["In", 0.5074, 0.2581, 0.3557], ["In", 0.7492, 0.9978, 0.3577], ["In", 0.4977, 0.7458, 0.3595], ["In", 0.747, 0.491, 0.3585], ["As", 0.125, 0.125, 0.3128], ["As", 0.375, 0.375, 0.3128], ["As", 0.125, 0.625, 0.3128], ["As", 0.375, 0.875, 0.3128], ["As", 0.625, 0.125, 0.3128], ["As", 0.875, 0.375, 0.3128], ["As", 0.625, 0.625, 0.3128], ["As", 0.875, 0.875, 0.3128], ["In", 0.0, 0.0, 0.2681], ["In", 0.25, 0.25, 0.2681], ["In", 0.0, 0.5, 0.2681], ["In", 0.25, 0.75, 0.2681], ["In", 0.5, 0.0, 0.2681], ["In", 0.75, 0.25, 0.2681], ["In", 0.5, 0.5, 0.2681], ["In", 0.75, 0.75, 0.2681], ["As", 0.125, 0.375, 0.2234], ["As", 0.375, 0.125, 0.2234], ["As", 0.125, 0.875, 0.2234], ["As", 0.375, 0.625, 0.2234], ["As", 0.625, 0.375, 0.2234], ["As", 0.875, 0.125, 0.2234], ["As", 0.625, 0.875, 0.2234], ["As", 0.875, 0.625, 0.2234], ["In", 0.0, 0.25, 0.1787], ["In", 0.25, 0.0, 0.1787], ["In", 0.0, 0.75, 0.1787], ["In", 0.25, 0.5, 0.1787], ["In", 0.5, 0.25, 0.1787], ["In", 0.75, 0.0, 0.1787], ["In", 0.5, 0.75, 0.1787], ["In", 0.75, 0.5, 0.1787], ["As", 0.125, 0.125, 0.134], ["As", 0.375, 0.375, 0.134], ["As", 0.125, 0.625, 0.134], ["As", 0.375, 0.875, 0.134], ["As", 0.625, 0.125, 0.134], ["As", 0.875, 0.375, 0.134], ["As", 0.625, 0.625, 0.134], ["As", 0.875, 0.875, 0.134], ["In", 0.9927, 0.0076, 0.0881], ["In", 0.2421, 0.2554, 0.0903], ["In", 0.0006, 0.5033, 0.0889], ["In", 0.2439, 0.7513, 0.0901], ["In", 0.4981, 0.0017, 0.0903], ["In", 0.7497, 0.2526, 0.0908], ["In", 0.4932, 0.5094, 0.0903], ["In", 0.7344, 0.7672, 0.0891], ["As", 0.1241, 0.3767, 0.0413], ["As", 0.3792, 0.1385, 0.0486], ["As", 0.1148, 0.8729, 0.0475], ["As", 0.3686, 0.6302, 0.0431], ["As", 0.6186, 0.3775, 0.0501], ["As", 0.8675, 0.1409, 0.0399], ["As", 0.603, 0.885, 0.0372], ["As", 0.873, 0.6445, 0.0507], ["In", 0.9712, 0.2918, 0.993], ["In", 0.258, 0.0012, 0.0127], ["In", 0.9956, 0.7436, 0.9975], ["In", 0.2882, 0.4652, 0.0003], ["In", 0.4856, 0.2733, 0.0007], ["In", 0.6976, 0.0533, 0.001], ["In", 0.4468, 0.7805, 0.9917], ["In", 0.7494, 0.5081, 0.0134], ["O", 0.7927, 0.2391, 0.9206], ["O", 0.7855, 0.4009, 0.7727], ["O", 0.2195, 0.5416, 0.552], ["Ta", 0.3825, 0.5789, 0.5618], ["N", 0.4887, 0.7088, 0.5676], ["O", 0.6678, 0.977, 0.7425], ["O", 0.0437, 0.583, 0.5872], ["Nb", 0.6432, 0.6773, 0.5719], ["O", 0.3888, 0.3343, 0.7373], ["Ta", 0.6209, 0.2272, 0.9186], ["O", 0.9504, 0.4384, 0.7118], ["O", 0.5799, 0.3405, 0.5016], ["O", 0.2857, 0.3918, 0.6734], ["O", 0.6687, 0.0959, 0.6676], ["Ta", 0.9723, 0.0466, 0.6648], ["Nb", 0.1702, 0.616, 0.9259], ["O", 0.6799, 0.8067, 0.9482], ["O", 0.6433, 0.6065, 0.893], ["Nb", 0.7224, 0.8216, 0.7466], ["O", 0.8282, 0.6325, 0.572], ["O", 0.049, 0.8382, 0.9511], ["Nb", 0.9665, 0.274, 0.7033], ["O", 0.792, 0.4818, 0.4881], ["Nb", 0.0435, 0.0508, 0.8577], ["O", 0.847, 0.4313, 0.5541], ["O", 0.4383, 0.4777, 0.8968], ["O", 0.479, 0.4477, 0.976], ["O", 0.9685, 0.7072, 0.7373], ["Ta", 0.356, 0.36, 0.9155], ["O", 0.047, 0.1919, 0.6571], ["O", 0.2983, 0.1581, 0.4939], ["O", 0.6749, 0.5789, 0.9653], ["N", 0.6353, 0.3912, 0.9118], ["O", 0.7676, 0.159, 0.776], ["Nb", 0.527, 0.3363, 0.6052], ["O", 0.607, 0.4826, 0.8233], ["O", 0.4499, 0.4772, 0.5935], ["O", 0.1267, 0.3072, 0.5289], ["O", 0.1711, 0.5321, 0.727], ["Ta", 0.5395, 0.5394, 0.937], ["O", 0.7806, 0.3334, 0.8492], ["O", 0.2011, 0.7143, 0.4952], ["Nb", 0.9231, 0.7867, 0.6903], ["Ta", 0.1772, 0.9041, 0.9345], ["O", 0.3187, 0.8797, 0.9724], ["O", 0.9975, 0.9358, 0.8201], ["O", 0.207, 0.3666, 0.7852], ["O", 0.1622, 0.9815, 0.5149], ["Ta", 0.3256, 0.9891, 0.5126], ["Ta", 0.7032, 0.4, 0.5302], ["N", 0.2276, 0.1024, 0.5669], ["O", 0.0541, 0.0133, 0.6152], ["N", 0.009, 0.3803, 0.8464], ["Nb", 0.2012, 0.2787, 0.6507], ["O", 0.2309, 0.7496, 0.9149], ["Ta", 0.1293, 0.1516, 0.5188], ["O", 0.9028, 0.1773, 0.839], ["O", 0.0871, 0.6069, 0.9719], ["N", 0.852, 0.4934, 0.8949], ["Ta", 0.8407, 0.3516, 0.6091], ["O", 0.0059, 0.5322, 0.7862], ["O", 0.5507, 0.139, 0.4717], ["Ta", 0.4502, 0.2279, 0.5071], ["Ta", 0.6893, 0.5188, 0.7789], ["N", 0.9723, 0.1417, 0.9045], ["O", 0.1212, 0.8025, 0.5694], ["O", 0.8518, 0.8849, 0.7276], ["Ta", 0.8895, 0.8342, 0.8376], ["O", 0.7639, 0.2299, 0.5131], ["Ta", 0.9255, 0.6206, 0.621], ["Nb", 0.2396, 0.3863, 0.7293], ["Nb", 0.3866, 0.8104, 0.6007], ["O", 0.3412, 0.8747, 0.5482], ["N", 0.616, 0.2241, 0.7269], ["O", 0.9963, 0.3737, 0.5989], ["O", 0.5947, 0.4758, 0.7379], ["O", 0.5761, 0.6209, 0.4602], ["O", 0.4664, 0.6676, 0.9475], ["O", 0.8499, 0.9981, 0.6412], ["O", 0.7106, 0.6661, 0.7656], ["N", 0.129, 0.1656, 0.8324], ["O", 0.2029, 0.3606, 0.6013], ["Nb", 0.8473, 0.863, 0.5105], ["O", 0.8127, 0.7624, 0.881], ["Nb", 0.1539, 0.9549, 0.5816], ["O", 0.7789, 0.8423, 0.8009], ["O", 0.9439, 0.8908, 0.4714], ["O", 0.8084, 0.553, 0.8259], ["O", 0.0028, 0.3535, 0.933], ["O", 0.9942, 0.6319, 0.6731], ["O", 0.4649, 0.2513, 0.9063], ["Nb", 0.8485, 0.2663, 0.7971], ["N", 0.3016, 0.1687, 0.6444], ["O", 0.6596, 0.892, 0.6408], ["O", 0.8824, 0.6594, 0.9534], ["Nb", 0.1163, 0.6782, 0.5367], ["N", 0.37, 0.919, 0.4662], ["O", 0.1093, 0.1462, 0.4627], ["O", 0.0217, 0.9094, 0.6855], ["N", 0.8874, 0.7744, 0.6314], ["N", 0.8881, 0.1307, 0.7057], ["O", 0.9764, 0.7045, 0.8342], ["O", 0.7727, 0.9983, 0.5019], ["O", 0.4125, 0.5401, 0.5123], ["O", 0.8356, 0.5038, 0.6323], ["O", 0.8065, 0.0106, 0.9565], ["Nb", 0.3535, 0.0831, 0.6015], ["O", 0.4389, 0.0798, 0.5369], ["O", 0.5107, 0.1685, 0.6104], ["O", 0.8528, 0.209, 0.5853], ["Nb", 0.9205, 0.2841, 0.887], ["Ta", 0.6117, 0.7679, 0.6663], ["Nb", 0.1504, 0.3121, 0.8332], ["Nb", 0.8754, 0.5789, 0.5226], ["O", 0.2961, 0.6916, 0.5973], ["O", 0.6723, 0.0995, 0.8909], ["Ta", 0.8223, 0.0712, 0.9087], ["N", 0.0568, 0.5686, 0.8927], ["O", 0.7611, 0.7399, 0.694], ["N", 0.2764, 0.9407, 0.6161], ["N", 0.5317, 0.3535, 0.6588], ["O", 0.2497, 0.3329, 0.8779], ["Ta", 0.1068, 0.426, 0.565], ["O", 0.6466, 0.5408, 0.542], ["Nb", 0.947, 0.5146, 0.9355], ["O", 0.2618, 0.4944, 0.9388], ["N", 0.1349, 0.2917, 0.7087], ["N", 0.7164, 0.0417, 0.581], ["O", 0.1725, 0.035, 0.963], ["Nb", 0.7011, 0.4613, 0.87], ["N", 0.6746, 0.3495, 0.5868], ["N", 0.6048, 0.1781, 0.9704], ["O", 0.3293, 0.3088, 0.9689], ["N", 0.0268, 0.5194, 0.513], ["O", 0.6474, 0.6579, 0.6272], ["Nb", 0.8243, 0.1063, 0.5438], ["O", 0.8747, 0.9602, 0.8757], ["O", 0.3874, 0.3293, 0.4688], ["Nb", 0.5317, 0.3442, 0.7143], ["O", 0.7899, 0.7102, 0.4967], ["Nb", 0.6103, 0.048, 0.6199], ["O", 0.8581, 0.3067, 0.6612], ["Nb", 0.8079, 0.8891, 0.5982], ["Ta", 0.0207, 0.5598, 0.7317], ["O", 0.8859, 0.4428, 0.9842], ["O", 0.4639, 0.7742, 0.6487], ["Nb", 0.7459, 0.6993, 0.9253], ["O", 0.4795, 0.9648, 0.6068], ["Nb", 0.9562, 0.5474, 0.8403], ["N", 0.9044, 0.9333, 0.5577], ["O", 0.4325, 0.2894, 0.5561], ["N", 0.7139, 0.8128, 0.5618], ["O", 0.9844, 0.1241, 0.5306], ["Nb", 0.7193, 0.1089, 0.7217], ["N", 0.1446, 0.9706, 0.8854], ["O", 0.9727, 0.7197, 0.5224], ["O", 0.9642, 0.2688, 0.7612], ["O", 0.5804, 0.7946, 0.7196]]}, "structure_after_r2scan": {"lattice_angstrom": [[12.219, 0.0, 0.0], [0.0, 12.219, 0.0], [0.0, 0.0, 34.183]], "sites_fractional": [["In", 0.0235, 0.0084, 0.4405], ["In", 0.2658, 0.2384, 0.4391], ["In", 0.016, 0.4901, 0.4521], ["In", 0.2913, 0.773, 0.4444], ["In", 0.5045, 0.9983, 0.4369], ["In", 0.7104, 0.2103, 0.453], ["In", 0.492, 0.4787, 0.4628], ["In", 0.7185, 0.679, 0.4419], ["As", 0.1305, 0.3724, 0.4034], ["As", 0.3827, 0.1217, 0.392], ["As", 0.1375, 0.8695, 0.4004], ["As", 0.3833, 0.6121, 0.4062], ["As", 0.624, 0.3703, 0.4081], ["As", 0.8676, 0.1231, 0.4064], ["As", 0.6401, 0.8629, 0.4039], ["As", 0.8876, 0.6079, 0.4028], ["In", 0.9941, 0.2485, 0.3594], ["In", 0.2478, 0.9966, 0.3544], ["In", 0.0001, 0.7495, 0.3583], ["In", 0.2532, 0.5081, 0.3583], ["In", 0.5098, 0.2601, 0.3565], ["In", 0.7505, 0.9975, 0.358], ["In", 0.4987, 0.7462, 0.3599], ["In", 0.7471, 0.49, 0.3592], ["As", 0.125, 0.125, 0.3128], ["As", 0.375, 0.375, 0.3128], ["As", 0.125, 0.625, 0.3128], ["As", 0.375, 0.875, 0.3128], ["As", 0.625, 0.125, 0.3128], ["As", 0.875, 0.375, 0.3128], ["As", 0.625, 0.625, 0.3128], ["As", 0.875, 0.875, 0.3128], ["In", 0.0, 0.0, 0.2681], ["In", 0.25, 0.25, 0.2681], ["In", 0.0, 0.5, 0.2681], ["In", 0.25, 0.75, 0.2681], ["In", 0.5, 0.0, 0.2681], ["In", 0.75, 0.25, 0.2681], ["In", 0.5, 0.5, 0.2681], ["In", 0.75, 0.75, 0.2681], ["As", 0.125, 0.375, 0.2234], ["As", 0.375, 0.125, 0.2234], ["As", 0.125, 0.875, 0.2234], ["As", 0.375, 0.625, 0.2234], ["As", 0.625, 0.375, 0.2234], ["As", 0.875, 0.125, 0.2234], ["As", 0.625, 0.875, 0.2234], ["As", 0.875, 0.625, 0.2234], ["In", 0.0, 0.25, 0.1787], ["In", 0.25, 0.0, 0.1787], ["In", 0.0, 0.75, 0.1787], ["In", 0.25, 0.5, 0.1787], ["In", 0.5, 0.25, 0.1787], ["In", 0.75, 0.0, 0.1787], ["In", 0.5, 0.75, 0.1787], ["In", 0.75, 0.5, 0.1787], ["As", 0.125, 0.125, 0.134], ["As", 0.375, 0.375, 0.134], ["As", 0.125, 0.625, 0.134], ["As", 0.375, 0.875, 0.134], ["As", 0.625, 0.125, 0.134], ["As", 0.875, 0.375, 0.134], ["As", 0.625, 0.625, 0.134], ["As", 0.875, 0.875, 0.134], ["In", 0.9955, 0.0041, 0.0877], ["In", 0.2481, 0.2493, 0.0895], ["In", 0.0013, 0.4996, 0.0897], ["In", 0.2513, 0.7446, 0.0895], ["In", 0.4995, 0.0007, 0.089], ["In", 0.7503, 0.2523, 0.0898], ["In", 0.494, 0.5089, 0.089], ["In", 0.7391, 0.763, 0.0885], ["As", 0.1181, 0.3659, 0.0433], ["As", 0.3829, 0.1361, 0.045], ["As", 0.1179, 0.8647, 0.0474], ["As", 0.3691, 0.6247, 0.0395], ["As", 0.6205, 0.3789, 0.0484], ["As", 0.8725, 0.1381, 0.0399], ["As", 0.6116, 0.8839, 0.0368], ["As", 0.8784, 0.6391, 0.0503], ["In", 0.9742, 0.2832, 0.9913], ["In", 0.2626, 0.9893, 0.0124], ["In", 0.0174, 0.7207, 0.9984], ["In", 0.2551, 0.4712, 0.9985], ["In", 0.4888, 0.2789, 0.9977], ["In", 0.705, 0.0539, 0.9997], ["In", 0.4642, 0.7758, 0.9911], ["In", 0.7592, 0.5023, 0.0111], ["O", 0.8099, 0.2372, 0.9195], ["O", 0.8071, 0.3907, 0.7709], ["O", 0.2283, 0.5454, 0.5526], ["Ta", 0.3933, 0.5774, 0.5644], ["N", 0.5014, 0.7042, 0.569], ["O", 0.6841, 0.9712, 0.7428], ["O", 0.0531, 0.5762, 0.5872], ["Nb", 0.655, 0.6675, 0.5724], ["O", 0.4106, 0.3304, 0.7365], ["Ta", 0.6339, 0.2292, 0.918], ["O", 0.9695, 0.4319, 0.712], ["O", 0.5807, 0.3424, 0.5054], ["O", 0.3039, 0.3872, 0.6733], ["O", 0.689, 0.0884, 0.6685], ["Ta", 0.9923, 0.0398, 0.664], ["Nb", 0.1847, 0.6336, 0.9247], ["O", 0.7067, 0.8034, 0.9476], ["O", 0.6672, 0.6065, 0.89], ["Nb", 0.7398, 0.8167, 0.7467], ["O", 0.8389, 0.627, 0.5742], ["O", 0.1058, 0.7768, 0.9475], ["Nb", 0.9876, 0.2674, 0.7026], ["O", 0.8007, 0.4737, 0.4879], ["Nb", 0.0614, 0.0494, 0.8592], ["O", 0.8568, 0.4279, 0.5547], ["O", 0.4559, 0.4869, 0.8917], ["O", 0.4988, 0.4352, 0.9642], ["O", 0.9901, 0.7013, 0.7371], ["Ta", 0.3747, 0.3762, 0.9174], ["O", 0.0681, 0.1852, 0.6564], ["O", 0.3105, 0.1507, 0.4935], ["O", 0.6926, 0.5752, 0.9624], ["N", 0.6571, 0.3902, 0.9075], ["O", 0.7946, 0.1506, 0.7758], ["Nb", 0.5409, 0.3309, 0.6053], ["O", 0.6301, 0.4781, 0.8202], ["O", 0.4635, 0.4719, 0.5935], ["O", 0.1447, 0.304, 0.5287], ["O", 0.1927, 0.5261, 0.7268], ["Ta", 0.5585, 0.5429, 0.9311], ["O", 0.8062, 0.3311, 0.8481], ["O", 0.1987, 0.7103, 0.4921], ["Nb", 0.9421, 0.7817, 0.6914], ["Ta", 0.2082, 0.8887, 0.9313], ["O", 0.3425, 0.8824, 0.9693], ["O", 0.0145, 0.9368, 0.8208], ["O", 0.2292, 0.3585, 0.7854], ["O", 0.1732, 0.9766, 0.5143], ["Ta", 0.3358, 0.9818, 0.5127], ["Ta", 0.7194, 0.3844, 0.5283], ["N", 0.2428, 0.0951, 0.5662], ["O", 0.07, 0.0045, 0.6139], ["N", 0.0309, 0.3762, 0.847], ["Nb", 0.2196, 0.2765, 0.6503], ["O", 0.2701, 0.7471, 0.9058], ["Ta", 0.142, 0.1474, 0.519], ["O", 0.924, 0.173, 0.8395], ["O", 0.1053, 0.5794, 0.9741], ["N", 0.8761, 0.493, 0.8935], ["Ta", 0.8525, 0.3453, 0.6088], ["O", 0.0304, 0.5267, 0.786], ["O", 0.5594, 0.1396, 0.4723], ["Ta", 0.4579, 0.2238, 0.5084], ["Ta", 0.7149, 0.5126, 0.7768], ["N", 0.9878, 0.1366, 0.9054], ["O", 0.1376, 0.7946, 0.5685], ["O", 0.8705, 0.8811, 0.7282], ["Ta", 0.908, 0.8332, 0.8371], ["O", 0.7726, 0.2326, 0.5118], ["Ta", 0.9391, 0.6125, 0.6223], ["Nb", 0.2598, 0.3795, 0.7298], ["Nb", 0.4001, 0.8094, 0.6033], ["O", 0.3489, 0.8689, 0.5491], ["N", 0.6382, 0.2196, 0.7278], ["O", 0.0081, 0.3659, 0.5963], ["O", 0.6188, 0.4709, 0.7354], ["O", 0.578, 0.621, 0.4598], ["O", 0.4898, 0.6702, 0.9459], ["O", 0.8685, 0.993, 0.6412], ["O", 0.7347, 0.6608, 0.764], ["N", 0.1506, 0.1645, 0.8364], ["O", 0.2161, 0.3645, 0.6022], ["Nb", 0.8527, 0.8567, 0.5113], ["O", 0.841, 0.7553, 0.8813], ["Nb", 0.173, 0.9465, 0.5815], ["O", 0.7953, 0.8388, 0.8011], ["O", 0.9489, 0.8824, 0.4717], ["O", 0.8322, 0.548, 0.8227], ["O", 0.0217, 0.3483, 0.9331], ["O", 0.0108, 0.6237, 0.6731], ["O", 0.4781, 0.2594, 0.909], ["Nb", 0.8732, 0.2609, 0.7963], ["N", 0.3222, 0.1675, 0.6424], ["O", 0.678, 0.8843, 0.6407], ["O", 0.9043, 0.6508, 0.9541], ["Nb", 0.1217, 0.6732, 0.5352], ["N", 0.3774, 0.9125, 0.4658], ["O", 0.1192, 0.1426, 0.4632], ["O", 0.041, 0.9032, 0.6853], ["N", 0.9038, 0.7688, 0.6317], ["N", 0.9088, 0.1257, 0.7053], ["O", 0.9967, 0.704, 0.8316], ["O", 0.7815, 0.9957, 0.5017], ["O", 0.4188, 0.5414, 0.5141], ["O", 0.849, 0.4954, 0.6332], ["O", 0.8189, 0.0128, 0.9564], ["Nb", 0.3728, 0.082, 0.6002], ["O", 0.4513, 0.072, 0.5363], ["O", 0.5292, 0.1615, 0.6104], ["O", 0.8629, 0.204, 0.5838], ["Nb", 0.941, 0.2815, 0.8857], ["Ta", 0.6293, 0.7596, 0.6665], ["Nb", 0.1743, 0.3115, 0.8348], ["Nb", 0.88, 0.5745, 0.5245], ["O", 0.314, 0.687, 0.602], ["O", 0.6835, 0.1012, 0.8911], ["Ta", 0.8351, 0.0704, 0.9081], ["N", 0.0772, 0.572, 0.8921], ["O", 0.7805, 0.7377, 0.6938], ["N", 0.292, 0.9366, 0.6171], ["N", 0.5513, 0.3453, 0.6588], ["O", 0.2695, 0.3418, 0.8791], ["Ta", 0.1197, 0.4226, 0.5647], ["O", 0.6653, 0.5389, 0.542], ["Nb", 0.9705, 0.5063, 0.9354], ["O", 0.2814, 0.5132, 0.938], ["N", 0.1564, 0.2826, 0.7089], ["N", 0.7294, 0.0343, 0.5817], ["O", 0.1636, 0.0017, 0.9643], ["Nb", 0.7255, 0.4616, 0.867], ["N", 0.6877, 0.3443, 0.5864], ["N", 0.6177, 0.1838, 0.9705], ["O", 0.33, 0.3234, 0.9702], ["N", 0.0322, 0.5174, 0.5133], ["O", 0.6591, 0.6473, 0.6283], ["Nb", 0.8381, 0.092, 0.5453], ["O", 0.8852, 0.957, 0.8755], ["O", 0.3917, 0.3269, 0.4711], ["Nb", 0.5531, 0.3396, 0.7144], ["O", 0.7962, 0.7039, 0.4963], ["Nb", 0.6267, 0.0417, 0.6219], ["O", 0.8791, 0.2983, 0.66], ["Nb", 0.8214, 0.88, 0.5993], ["Ta", 0.0426, 0.553, 0.7313], ["O", 0.8944, 0.4345, 0.9822], ["O", 0.4815, 0.7744, 0.6501], ["Nb", 0.7706, 0.6941, 0.9252], ["O", 0.4948, 0.96, 0.6075], ["Nb", 0.9792, 0.5485, 0.8397], ["N", 0.9117, 0.9369, 0.5573], ["O", 0.4355, 0.2748, 0.5592], ["N", 0.7318, 0.8047, 0.562], ["O", 0.9977, 0.1214, 0.5304], ["Nb", 0.7387, 0.1032, 0.723], ["N", 0.162, 0.9628, 0.8854], ["O", 0.9744, 0.7175, 0.5254], ["O", 0.9881, 0.2623, 0.7608], ["O", 0.5989, 0.7857, 0.7201]]}, "definitions": "The barrier for holes is the channel's valence edge less the insulator's, and that for electrons is the insulator's conduction edge less the channel's. By our own rule, the glass's valence edge passes over one filled level for every 20 anions, which in oxides usually puts it 0.2 to 0.7 eV under the highest, and with nitrogen can put it further. Its conduction edge passes over up to as many empty levels that are spread over fewer than ten atoms.", "run_times": ["r²SCAN and HSE06 on the channel's crystal in our DFT code (8 atoms): 52 s on 16 vCPUs (AMD EPYC).", "melt, quench and vibrations of the glass with PET-MAD, 6 runs (98 atoms): 921 to 2,043 s each on 4 vCPUs (AMD EPYC, Intel Xeon).", "r²SCAN relaxation of the glass in our DFT code, 6 runs (98 atoms): 343 to 698 s each on 16 vCPUs (AMD EPYC, Intel Xeon).", "levels of the glass in our DFT code, once with HSE06 and twice with dielectric-dependent PBE0, 6 runs (98 atoms): 243 to 594 s each on 16 vCPUs (AMD EPYC, Intel Xeon).", "melt and quench of the insulator on the channel with PET-MAD, 10 runs (246 atoms): 672 to 1,440 s each on 16 vCPUs (AMD EPYC, Intel Xeon).", "r²SCAN relaxation of the stack in our DFT code, 10 runs (246 atoms): 361 to 1,304 s each on 16 vCPUs (AMD EPYC, Intel Xeon)."]}